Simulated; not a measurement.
{"formula": "CoAlO3", "space_group": "R-3", "property": "Bader charges", "method": {"name": "r²SCAN+U (U = 2.3 eV on Co), with Bader's analysis of the density", "program": "our DFT code", "known_error": "In our tests on over 100 crystals, our DFT code's and VASP's mean charges of an element differed by 0.01 e in the median, and by about 0.3 e at most, in perchlorates, where our DFT code's match a calculation with all the electrons."}, "notes": ["A Bader charge is not an oxidation state: in a salt it's usually smaller, and in an alloy it also counts how the atoms share the space.", "Our own script averages the atoms' charges, and gives any maximum of the density on a bond between two like atoms of a non-metal or metalloid to those atoms.", "The remaining notes are on the crystal's structure and ground state.", "In a compound of low-spin Fe, Co or Ni without moments, the gap in r²SCAN+U can be too wide as well as too narrow."], "values": {"mean_charges_e": {"Co": 1.53, "Al": 2.58, "O": -1.37}, "mean_basin_volumes_Å3": {"Co": 7.1, "Al": 3.2, "O": 10.8}}, "structure": {"cell": {"a": 4.777, "c": 12.961}, "sites": [["Co", "6c", 0, 0, 0.1556], ["Al", "6c", 0, 0, 0.3537], ["O", "18f", 0.0008, 0.3048, 0.251]], "relaxed_in": "r²SCAN+U (U = 2.3 eV on Co)", "starting_structure": "a calculated one from the Materials Project"}, "ground_state": {"method": "r²SCAN+U", "program": "our DFT code", "energy_above_hull_meV_per_atom": 48, "magnetic_order": "none"}, "run_times": {"this_property": ["Our DFT code, r²SCAN+U single point with Bader charges (10 atoms, 448 k-points): 20 s on 4 vCPUs (AMD EPYC)."]}}